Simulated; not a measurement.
{"formula": "NaTl2RuCl6", "space_group": "Fm-3m", "property": "band gap", "method": {"name": "HSE06, without phonons or spin–orbit coupling", "program": "dft", "known_error": "In our one test on a magnet of a 4d or 5d metal HSE06's gap was about 2 eV wider than the measured one, and in 44 magnetic insulators of 3d metals it missed by 0.7 eV on average."}, "notes": ["The least direct gap is taken within one spin.", "Spin–orbit coupling, which is left out, may narrow this gap.", "In our tests on 202 insulators with thallium, it took 0.15 eV off the gap in the median, and up to 1.0.", "HSE06's band edges were sought on its k-mesh, at points where the ground state's bands lie at or near their edges, and where its own levels pointed to a narrower gap. So a place that symmetry doesn't fix is usually taken from those bands, and is only rough.", "HSE06 with spin–orbit coupling isn't set up here for magnets.", "An atomic sphere holds only a third to three quarters of a 4d or 5d ion's spin.", "Coordinates of k are in the reciprocal axes of the conventional cell.", "The remaining notes are on the crystal's structure and ground state.", "The magnetic orders were compared without spin–orbit coupling, which is strong on Ru, and can change which is lowest.", "r²SCAN+rVV10 can choose the wrong magnetic order, or give one to a crystal that really has none."], "caution": "The crystal's structure or ground state is in some doubt; see the notes after the results.", "structure": {"cell": {"a": 9.983}, "sites": [["Na", "4a", 0, 0, 0], ["Tl", "8c", 0.25, 0.25, 0.25], ["Ru", "4b", 0.5, 0.5, 0.5], ["Cl", "24e", 0.2643, 0, 0]], "relaxed_in": "r²SCAN+rVV10", "starting_structure": "a calculated one from the Alexandria database"}, "values": {"band_gap_eV": 1.66, "gap_type": "indirect", "valence_top_at": "near k = (1, 0.17, 0.17)", "conduction_bottom_at": "Γ", "least_direct_gap_eV": 2.05, "least_direct_gap_at": "L", "band_gap_with_spin_orbit_eV": null, "sizes_of_the_largest_moments_within_atomic_spheres_μB": {"Ru": 0.75}}, "ground_state": {"method": "r²SCAN+rVV10", "program": "dft", "energy_above_hull_meV_per_atom": 38, "band_gap_eV": 0.2, "band_gap_with_spin_orbit_eV": 0.18, "magnetic_order": "ferromagnetic", "kind_of_order_is_decided_in_this_method": false}, "notes_on_the_results": {"notes": ["Both edges belong to the minority spin.", "The remaining notes are on the crystal's structure and ground state.", "A distortion to a lower symmetry strains the crystal by up to 0.4% and shifts atoms by up to 0.03 Å, which is averaged out in the structure that is given."]}, "run_times": {"this_property": ["HSE06 single point with band energies, 2 runs (10 atoms, 3×3×3 k-mesh, bands at 5 k-points, spin-polarised): 22 to 31 s each on 16 vCPUs (Intel Xeon)."]}}